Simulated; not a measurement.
{"formula": "BaPd(PO4)2", "space_group": "C2/m", "property": "point defect", "of": {"defect": "F on O's site", "site": ["O", "4i", 0.3152, 0, 0.8753]}, "method": {"name": "HSE06 supercell at one k-point, with the atoms held where r²SCAN left them after a search in PBEsol, and corrected for its size", "program": "VASP 6.6.1, with our DFT code for the band gap and the permittivities, and pydefect 0.10.1 for the correction"}, "notes": ["Charges from +1 to −1 were calculated, in a supercell of 96 atoms whose images lie 10.6 Å apart. There, at one mean-value k-point, away from Γ, VASP relaxed twelve defect structures with PBEsol, and then, with r²SCAN, the best at each charge that the defect held. A relaxation stops, often at its first step in the second functional, once it is predicted to gain under 4 meV more in the first or 8 meV in the second, and that gain is counted. One that runs out of steps may have up to 50 meV left. The size correction (after Kumagai and Oba) uses a static permittivity of 7.2 to 12.8 by axis. Of three sites it is on the one that is lowest at a charge of +1, by 0.46 and 0.58 eV in PBEsol. Its other charges were started only there, and on another site its levels may differ.", "Only the nearest neighbours are listed, so longer bonds may be left out.", "In such a compound of Pd, HSE06's gap may be too wide as well as too narrow, and the levels' depths err with it.", "The remaining notes are on the crystal's structure and ground state.", "In our tests on compounds of Rh, Ir, Pd, Pt or Au with oxygen or a halogen, the gap in r²SCAN was typically 30 to 50% narrower than HSE06's, which may itself be too wide."], "caution": "Some of these results are doubtful; see the notes after them.", "structure": {"cell": {"a": 7.972, "b": 5.216, "c": 7.779, "beta": 95.59}, "sites": [["Ba", "2a", 0, 0, 0], ["Pd", "2c", 0, 0, 0.5], ["P", "4i", 0.3747, 0, 0.6963], ["O", "4i", 0.2471, 0, 0.5371], ["O", "4i", 0.3152, 0, 0.8753], ["O", "8j", 0.0098, 0.2577, 0.3118]], "relaxed_in": "r²SCAN", "starting_structure": "a calculated one from the Open Quantum Materials Database"}, "values": {"host_band_gap_eV": 2.6, "stable_charges": [1, 0], "further_charges_may_be_stable": true, "transition_levels": [{"charges": "+1/0", "above_valence_band_eV": 1.62, "below_conduction_band_eV": 0.98}]}, "ground_state": {"method": "r²SCAN", "program": "our DFT code", "energy_above_hull_meV_per_atom": 2, "magnetic_order": "none"}, "notes_on_the_results": {"notes": ["VASP then ran HSE06 on three of the defect's structures and on the perfect cell, with the atoms held. Those are the states that were stable in r²SCAN or might become so, and the hybrid hasn't tested any other charge. The valence-band top is the perfect cell's highest level, moved by r²SCAN's step from its k-point to the true top, and the gap of 2.6 eV is HSE06's by our DFT code.", "As the Fermi level rises through the gap, the defect's charge goes from +1 to 0. (+1/0) lies 1.62 eV above the valence-band top and 0.98 eV below the conduction-band bottom. No negative state was found to be stable in the gap (but no starting structure put a second electron into the first one's distortion).", "Counting from the valence-band top, the study from r²SCAN's energies, in the same gap, has (+1/0) at 1.55 eV. That study's energy at a charge of 0 isn't plain r²SCAN's, whose self-interaction tends to spread a carrier. The trapped electron's energy is taken from its orbital, as calculated in the same structure without that carrier.", "At a charge of +1, it has 1 P at 1.60 Å, where O had 1 P at 1.51 Å. At a charge of 0, with one unpaired electron and 69% of the atoms' spin on one Pd, it has 1 P at 1.61 Å, where O had 1 P at 1.51 Å, and lies 0.3 Å off the site.", "At a charge of 0, HSE06 leaves a force of 1.1 eV/Å, net of any in the perfect cell, on an atom, so that state might gain up to some tenths of an eV by relaxing. With self-interaction taken out, the study in r²SCAN traps an electron 1.05 eV from the conduction-band bottom, at a charge of 0. Methods can differ by half an eV or more on such a carrier, even on one structure.", "At a charge of −1 the extra electrons spread widely from each of the search's usual starting structures that settled in PBEsol, whose conduction band lies too low. A DX centre isn't ruled out."], "on_the_method": {"known_error": "Twenty donors' levels were 0.13 eV from measured ones on average, but the eight deeper than 0.1 eV were 0.3 off and the worst 1.2."}}, "run_times": {"this_property": ["Our DFT code, r²SCAN single point (12 atoms, 64 k-points): 9 s on 4 vCPUs (Intel Xeon).", "Our DFT code, HSE06 single point with band energies (12 atoms, 108 k-points, bands at 9 k-points): 4.3 min on 16 vCPUs (Intel Xeon).", "Our DFT code, r²SCAN single point with band energies (12 atoms, 108 k-points, bands at 4 k-points): 15 s on 4 vCPUs (Intel Xeon).", "Our DFT code, r²SCAN DFPT Γ-point phonons, permittivity and Born charges with their ground state (12 atoms, 96 k-points, further k-points of its own for the field's response): 31 s on 16 vCPUs (Intel Xeon).", "pydefect, finite-size charge corrections, 18 runs: 2 to 4 s each on 4 vCPUs, summing to 50 s.", "Its runs, timed or not, include those on the perfect crystal, and the semilocal search for the defect's structures."]}}